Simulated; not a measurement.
{"formula": "Co2Ge3Te3", "space_group": "R-3", "property": "band gap", "method": {"name": "HSE06, without phonons or spin–orbit coupling, but for the values that name the coupling", "program": "dft", "known_error": "In our tests on eight compounds of Cr, Fe, Co or Ni without moments, HSE06's gap was always wider than the measured one, by 0.5 to 2.3 eV, about as much as it lay above plain r²SCAN's."}, "notes": ["If this gap lies between the filled and the empty d levels of Co, HSE06 may overstate it, since in pyrite it sets such levels over 1 eV farther apart than GW does (Zhang and Jiang, 2021, Front. Chem. 9, 747972).", "HSE06's band edges were sought on its k-mesh, at points where the ground state's bands lie at or near their edges, and where its own levels pointed to a narrower gap. So a place that symmetry doesn't fix is usually taken from those bands, and is only rough.", "The change that spin–orbit coupling makes to the gap is from HSE06 made self-consistent with it.", "Coordinates of k are in the reciprocal axes of the conventional cell."], "structure": {"cell": {"a": 12.328, "c": 15.104}, "sites": [["Co", "6c", 0, 0, 0.2444], ["Co", "18f", 0.0013, 0.499, 0.2472], ["Ge", "18f", 0.0052, 0.8407, 0.1609], ["Ge", "18f", 0.0509, 0.782, 0.4488], ["Te", "18f", 0.018, 0.1791, 0.3344], ["Te", "18f", 0.0545, 0.601, 0.6014]], "relaxed_in": "r²SCAN", "starting_structure": "a calculated one from the Materials Project"}, "values": {"band_gap_eV": 1.1, "gap_type": "indirect", "valence_top_at": "Γ", "conduction_bottom_at": "near k = (0.36, −0.19, 0.58)", "least_direct_gap_eV": 1.16, "least_direct_gap_at": "Γ", "band_gap_with_spin_orbit_eV": 1.08, "least_direct_gap_with_spin_orbit_eV": 1.12}, "measured": ["Measured: band gap 0.77 eV (n-type)."], "ground_state": {"method": "r²SCAN", "program": "dft", "energy_above_hull_meV_per_atom": 0, "band_gap_eV": 0.71, "band_gap_with_spin_orbit_eV": 0.69, "magnetic_order": "none"}, "run_times": {"this_property": ["HSE06 single point with band energies, 2 runs (32 atoms): 32 s (2×2×2 k-mesh, bands at 1 k-point) and 78 s (3×3×3 k-mesh, bands at 6 k-points) on 32 vCPUs (AMD EPYC).", "HSE06 single point (32 atoms, 3×3×3 k-mesh): 3.5 min on 32 vCPUs (AMD EPYC).", "HSE06+SOC single point with band energies (32 atoms, 2×2×2 k-mesh, bands at 1 k-point): 4.4 min on 32 vCPUs (AMD EPYC).", "Together these used 5.2 vCPU-hours."]}}